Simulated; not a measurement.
{"material": "amorphous B₀.₆P₀.₄O₁.₉ on monolayer WSe₂", "family": "amorphous insulators on monolayer channels", "design": {"channel": "WSe2", "host": "B", "guest": "P", "share": 0.4, "nitrogen": 0}, "what": "one periodic stack of amorphous B₀.₆P₀.₄O₁.₉ and monolayer WSe₂, with two interfaces", "formula": "W12B30H8O99P20Se24", "method": "A stack is periodic, with one perfect trigonal prismatic sheet of 12 formula units between the two faces of a film of the insulator. The film was melted and quenched alone by the learned potential PET-MAD, with every mass set to 25 u, and four hydrogens on each face, which extra anions balance (two H₂O in an oxide). Restraints kept it within 21 Å, the anions apart, and each hydrogen on an anion near its face. That potential, with D3's dispersion, laid the sheet on the film and set the stack's height. Then r²SCAN+rVV10 relaxed its atoms for up to about eight steps at Γ, and r²SCAN at one other k-point lined up the sheet and the film's middle by the potentials at their atoms. The insulator's edges are medians over 6 cells of the glass alone, which PET-MAD quenched and r²SCAN relaxed. They are from PBE0 with 1/ε∞ of exact exchange, in one snapshot of PET-MAD's zero-point and 300 K vibrations. The sheet is cut from the 2H crystal, as r²SCAN+rVV10 relaxes that. Its edges are the free sheet's in HSE06, each moved as spin–orbit coupling moves r²SCAN's. The code is our DFT code, but for the crystal, the spin–orbit shifts and the glass's ε∞, which are VASP's.", "check_against_measurements": {"summary": "This method failed its check, against 20 barriers for holes by photoemission on MoS₂ and WS₂ of one or more layers. A change of insulator was 1.31 eV off (root mean square), where 0.5 was allowed and predicting no change gives 1.28. The values were 1.0 eV off, and the worst, one each of TiO₂ and ZnO, 2.5 eV. Three changes of channel on silica were 0.95 eV off, against 0.57. Six conduction edges by internal photoemission were from 0.4 eV too low to 1.4 eV too high. These figures are from before hydrogen was tethered to the anions in the melt. The channel's gap, which the barrier for electrons subtracts, is unchecked, as are the density, the permittivity and the bonds.", "properties": {}}, "caveats": ["The barriers rest on the dipoles of the film's faces, which the potential and the assumed amount of hydrogen set, and the standard errors leave that out. The potential feels no long-range field, and nothing keeps a film unpolarised. So a stack's barriers are for the film's middle, between faces whose own can differ by 2 eV. An insulator that is grown on a sheet may meet it quite differently, and its screening of the sheet's gap isn't included.", "A stack has a gap if r²SCAN gives it over 0.3 eV at its one k-point. The others are averaged in, and the mean is unsound if they are the majority.", "By our own rule, a cell is partly crystallised if its cations' strongest Bragg peak is over half a perfect crystal's. Glassy ones have 0.15 to 0.4 of it, and some lie between.", "The hybrid's gaps of these glasses can miss those of real films by about 2 eV either way. Silica's is 9.9 eV against a measured 8.9 (Afanas'ev and Stesmans, 2000).", "The quick quench leaves defects in some films, such as molecules of water, or silicon with under four anions."], "this_stack": {"electron_barrier_ev": 4.362, "hole_barrier_ev": 3.752, "r2scan_gap_at_one_k_point_ev": 0.118}, "mean_of_all_stacks": {"electron_barrier_ev": 2.695, "hole_barrier_ev": 5.42, "percent_with_a_gap": 75.0}, "partly_crystallised": false, "strongest_bragg_peak_of_the_cations": 0.243, "closest_pair_across_without_hydrogen": {"atoms": "Se–O", "angstrom": 2.82}, "hydrogens_on_no_anion": 0, "oxygens_with_two_or_more_hydrogens": 1, "quench_ps": 14.7, "structure_from_learned_potential": {"lattice_angstrom": [[11.424, 0.0, 0.0], [-5.712, 9.894, 0.0], [0.0, 0.0, 27.254]], "sites_fractional": [["W", 0.1581, 0.6622, 0.0528], ["Se", 0.8247, 0.3281, 0.9909], ["Se", 0.8255, 0.3291, 0.1131], ["W", 0.3251, 0.9958, 0.0536], ["Se", 0.9919, 0.6628, 0.9915], ["Se", 0.9899, 0.6597, 0.1135], ["W", 0.1584, 0.1627, 0.0535], ["Se", 0.8256, 0.8289, 0.9923], ["Se", 0.8242, 0.8279, 0.114], ["W", 0.325, 0.4961, 0.0525], ["Se", 0.9915, 0.1619, 0.9925], ["Se", 0.991, 0.1631, 0.1142], ["W", 0.4918, 0.8292, 0.0533], ["Se", 0.1593, 0.4967, 0.9912], ["Se", 0.1579, 0.4955, 0.1137], ["W", 0.4908, 0.3289, 0.0525], ["Se", 0.1587, 0.9961, 0.9928], ["Se", 0.1579, 0.9954, 0.1145], ["W", 0.6571, 0.6628, 0.0523], ["Se", 0.324, 0.3284, 0.9919], ["Se", 0.3254, 0.33, 0.114], ["W", 0.8242, 0.9952, 0.0533], ["Se", 0.4911, 0.6633, 0.9917], ["Se", 0.491, 0.6618, 0.1138], ["W", 0.659, 0.1619, 0.0527], ["Se", 0.3256, 0.8298, 0.9924], ["Se", 0.3241, 0.8286, 0.1145], ["W", 0.8247, 0.4947, 0.052], ["Se", 0.4915, 0.1615, 0.9919], ["Se", 0.4932, 0.164, 0.1139], ["W", 0.992, 0.8285, 0.0533], ["Se", 0.6575, 0.4955, 0.9913], ["Se", 0.6578, 0.4962, 0.1122], ["W", 0.9917, 0.3295, 0.0525], ["Se", 0.6585, 0.9949, 0.992], ["Se", 0.6582, 0.9961, 0.1143], ["O", 0.3178, 0.4523, 0.3725], ["O", 0.7013, 0.099, 0.4613], ["O", 0.0544, 0.2317, 0.6062], ["O", 0.2438, 0.8687, 0.8264], ["O", 0.5596, 0.6736, 0.2337], ["B", 0.8885, 0.4888, 0.2968], ["O", 0.2905, 0.3916, 0.5971], ["B", 0.6922, 0.3139, 0.7935], ["O", 0.6984, 0.9385, 0.7208], ["O", 0.0618, 0.4887, 0.7864], ["O", 0.9737, 0.6238, 0.4321], ["P", 0.3089, 0.2086, 0.5245], ["P", 0.0259, 0.2921, 0.6536], ["O", 0.2578, 0.0769, 0.8047], ["O", 0.9779, 0.6125, 0.2715], ["O", 0.3159, 0.9045, 0.5971], ["B", 0.7034, 0.942, 0.3215], ["O", 0.4404, 0.3491, 0.5247], ["B", 0.0666, 0.3756, 0.4265], ["O", 0.6163, 0.5147, 0.6639], ["O", 0.0235, 0.7139, 0.5125], ["O", 0.7445, 0.46, 0.2882], ["O", 0.8596, 0.9038, 0.3921], ["O", 0.651, 0.847, 0.3569], ["O", 0.3008, 0.1354, 0.477], ["O", 0.6235, 0.3585, 0.8219], ["O", 0.764, 0.3433, 0.4511], ["O", 0.9954, 0.6765, 0.5974], ["O", 0.1847, 0.2172, 0.537], ["B", 0.8424, 0.3636, 0.6735], ["O", 0.9547, 0.1445, 0.2681], ["B", 0.6602, 0.4178, 0.67], ["P", 0.6014, 0.7102, 0.476], ["O", 0.9565, 0.8309, 0.6564], ["O", 0.1912, 0.6862, 0.5596], ["O", 0.1551, 0.1675, 0.8839], ["B", 0.2881, 0.4519, 0.6387], ["O", 0.9256, 0.4381, 0.7149], ["O", 0.7208, 0.3937, 0.1981], ["B", 0.2291, 0.8101, 0.3292], ["B", 0.1623, 0.3084, 0.5728], ["O", 0.9298, 0.7422, 0.3644], ["P", 0.2007, 0.4558, 0.3421], ["O", 0.1338, 0.3994, 0.5433], ["P", 0.9854, 0.6423, 0.3761], ["O", 0.8482, 0.7698, 0.5713], ["O", 0.9279, 0.2592, 0.4236], ["O", 0.6104, 0.201, 0.7661], ["O", 0.4003, 0.4139, 0.4453], ["O", 0.7358, 0.9228, 0.2733], ["O", 0.2494, 0.5622, 0.3047], ["B", 0.1565, 0.9277, 0.8276], ["P", 0.6369, 0.967, 0.8484], ["O", 0.9774, 0.4999, 0.5453], ["P", 0.9853, 0.8833, 0.3952], ["O", 0.3719, 0.3839, 0.8179], ["O", 0.7513, 0.6305, 0.2247], ["B", 0.7631, 0.9505, 0.7633], ["B", 0.8137, 0.8846, 0.8694], ["B", 0.0495, 0.6454, 0.5527], ["O", 0.9867, 0.2058, 0.6971], ["O", 0.1358, 0.7179, 0.3637], ["O", 0.1037, 0.4567, 0.3815], ["O", 0.6591, 0.0806, 0.8797], ["O", 0.1189, 0.3537, 0.2333], ["B", 0.0618, 0.033, 0.8817], ["B", 0.2894, 0.3968, 0.4195], ["P", 0.9718, 0.7947, 0.6069], ["O", 0.1208, 0.3078, 0.3193], ["P", 0.8001, 0.0871, 0.2665], ["O", 0.6854, 0.87, 0.8738], ["O", 0.3828, 0.5062, 0.9004], ["O", 0.7957, 0.5107, 0.8776], ["P", 0.8158, 0.2508, 0.4586], ["O", 0.4793, 0.0486, 0.696], ["P", 0.7653, 0.846, 0.5609], ["B", 0.6294, 0.8355, 0.6898], ["O", 0.1646, 0.3344, 0.438], ["O", 0.619, 0.7544, 0.5826], ["O", 0.4693, 0.4804, 0.7383], ["B", 0.3978, 0.4948, 0.7814], ["P", 0.455, 0.5002, 0.8567], ["O", 0.1051, 0.9962, 0.3744], ["O", 0.6576, 0.7146, 0.4226], ["P", 0.2508, 0.9646, 0.564], ["B", 0.345, 0.0271, 0.4711], ["O", 0.9259, 0.9955, 0.8878], ["O", 0.8334, 0.9883, 0.5728], ["O", 0.8596, 0.9132, 0.7691], ["B", 0.7211, 0.8217, 0.3911], ["O", 0.3307, 0.1247, 0.568], ["O", 0.891, 0.2715, 0.512], ["O", 0.2421, 0.6835, 0.732], ["O", 0.5889, 0.504, 0.8738], ["O", 0.4868, 0.8772, 0.8302], ["B", 0.3889, 0.9521, 0.3935], ["O", 0.5219, 0.0017, 0.4056], ["B", 0.0651, 0.2761, 0.2734], ["O", 0.7479, 0.1307, 0.2259], ["B", 0.999, 0.7246, 0.4666], ["P", 0.5279, 0.5595, 0.6913], ["O", 0.4153, 0.5507, 0.6578], ["O", 0.6191, 0.7114, 0.7024], ["P", 0.2137, 0.5891, 0.7721], ["O", 0.4917, 0.6081, 0.8144], ["B", 0.4682, 0.4438, 0.4875], ["O", 0.7295, 0.0101, 0.8013], ["O", 0.8284, 0.7872, 0.8453], ["O", 0.8193, 0.6677, 0.7668], ["P", 0.3193, 0.8016, 0.8541], ["O", 0.414, 0.7614, 0.5842], ["O", 0.3018, 0.9603, 0.4255], ["O", 0.0723, 0.4681, 0.4666], ["O", 0.7376, 0.813, 0.5033], ["O", 0.9912, 0.8373, 0.4493], ["P", 0.593, 0.181, 0.7079], ["B", 0.0741, 0.7366, 0.2583], ["O", 0.9034, 0.3771, 0.2839], ["O", 0.1109, 0.9477, 0.8737], ["B", 0.3045, 0.7779, 0.5809], ["O", 0.746, 0.079, 0.3223], ["P", 0.699, 0.47, 0.2368], ["O", 0.7782, 0.439, 0.6536], ["O", 0.1963, 0.8119, 0.2822], ["O", 0.5506, 0.4559, 0.2404], ["O", 0.1743, 0.4282, 0.6625], ["O", 0.044, 0.867, 0.7931], ["O", 0.3518, 0.8979, 0.3474], ["B", 0.5313, 0.7909, 0.6062], ["B", 0.673, 0.4592, 0.8558], ["B", 0.9365, 0.4318, 0.7626], ["O", 0.5672, 0.8506, 0.6505], ["O", 0.057, 0.8003, 0.2185], ["O", 0.278, 0.4969, 0.7682], ["O", 0.566, 0.3029, 0.6938], ["O", 0.7336, 0.2244, 0.6868], ["O", 0.4863, 0.082, 0.4815], ["P", 0.8875, 0.7993, 0.7908], ["B", 0.6156, 0.5963, 0.2326], ["O", 0.1048, 0.9246, 0.5794], ["O", 0.9017, 0.5095, 0.3513], ["B", 0.5669, 0.0619, 0.4502], ["O", 0.9312, 0.3475, 0.6379], ["O", 0.8293, 0.3756, 0.7958], ["O", 0.2658, 0.6618, 0.8255], ["O", 0.5751, 0.5706, 0.4972], ["O", 0.4909, 0.7387, 0.4786], ["P", 0.0227, 0.413, 0.5184], ["O", 0.2618, 0.9298, 0.5113], ["H", 0.1855, 0.445, 0.2438], ["H", 0.6235, 0.7691, 0.239], ["H", 0.8666, 0.347, 0.2514], ["H", 0.9635, 0.7505, 0.2086], ["H", 0.1193, 0.2276, 0.8866], ["H", 0.8493, 0.4789, 0.8608], ["H", 0.2725, 0.1585, 0.8217], ["H", 0.3429, 0.0887, 0.7927]]}, "structure_after_r2scan": {"lattice_angstrom": [[11.424, 0.0, 0.0], [-5.712, 9.894, 0.0], [0.0, 0.0, 27.254]], "sites_fractional": [["W", 0.1287, 0.6902, 0.0479], ["Se", 0.7981, 0.3556, 0.986], ["Se", 0.7998, 0.355, 0.109], ["W", 0.299, 0.0214, 0.0481], ["Se", 0.9633, 0.6904, 0.9867], ["Se", 0.9631, 0.6885, 0.1098], ["W", 0.1296, 0.1907, 0.0482], ["Se", 0.7994, 0.8559, 0.9864], ["Se", 0.7972, 0.8556, 0.1091], ["W", 0.2989, 0.5211, 0.0472], ["Se", 0.9641, 0.1893, 0.986], ["Se", 0.9631, 0.1902, 0.1091], ["W", 0.4679, 0.86, 0.048], ["Se", 0.1331, 0.5253, 0.9859], ["Se", 0.1327, 0.524, 0.1087], ["W", 0.4663, 0.3584, 0.0477], ["Se", 0.1325, 0.024, 0.9874], ["Se", 0.1332, 0.0248, 0.1098], ["W", 0.628, 0.6905, 0.047], ["Se", 0.298, 0.3548, 0.9861], ["Se", 0.2986, 0.3565, 0.1095], ["W", 0.7974, 0.0213, 0.0476], ["Se", 0.4633, 0.6915, 0.9858], ["Se", 0.4633, 0.6899, 0.1089], ["W", 0.6301, 0.1898, 0.0478], ["Se", 0.2985, 0.8558, 0.9867], ["Se", 0.2982, 0.8556, 0.1095], ["W", 0.7983, 0.5204, 0.0481], ["Se", 0.4641, 0.1898, 0.9863], ["Se", 0.4652, 0.1909, 0.1094], ["W", 0.9672, 0.8582, 0.0486], ["Se", 0.6324, 0.5241, 0.9868], ["Se", 0.6319, 0.5252, 0.1084], ["W", 0.9675, 0.3587, 0.0471], ["Se", 0.6321, 0.0242, 0.9858], ["Se", 0.6327, 0.0246, 0.1096], ["O", 0.2764, 0.4242, 0.3702], ["O", 0.6771, 0.0864, 0.4604], ["O", 0.0553, 0.1866, 0.6182], ["O", 0.3107, 0.8814, 0.8129], ["O", 0.5313, 0.6859, 0.2306], ["B", 0.8552, 0.4861, 0.2938], ["O", 0.2735, 0.3726, 0.5986], ["B", 0.7578, 0.3169, 0.8161], ["O", 0.7423, 0.9211, 0.7122], ["O", 0.1198, 0.5067, 0.7944], ["O", 0.9537, 0.601, 0.4325], ["P", 0.2858, 0.1901, 0.5227], ["P", 0.0333, 0.2425, 0.6679], ["O", 0.3045, 0.074, 0.7823], ["O", 0.9477, 0.6105, 0.2702], ["O", 0.2998, 0.8938, 0.5971], ["B", 0.7217, 0.9392, 0.3148], ["O", 0.4156, 0.3316, 0.5199], ["B", 0.0465, 0.3626, 0.435], ["O", 0.6462, 0.4956, 0.6712], ["O", 0.0165, 0.6846, 0.5138], ["O", 0.7136, 0.4662, 0.2876], ["O", 0.8306, 0.8762, 0.4124], ["O", 0.6776, 0.8388, 0.3473], ["O", 0.2682, 0.1122, 0.4756], ["O", 0.6926, 0.3668, 0.8434], ["O", 0.7421, 0.3323, 0.4518], ["O", 0.974, 0.6678, 0.5987], ["O", 0.163, 0.1961, 0.5391], ["B", 0.8691, 0.3407, 0.6889], ["O", 0.938, 0.1712, 0.2534], ["B", 0.7061, 0.4189, 0.6879], ["P", 0.5624, 0.6927, 0.4767], ["O", 0.9346, 0.8342, 0.6503], ["O", 0.1739, 0.6655, 0.5682], ["O", 0.2153, 0.1783, 0.8768], ["B", 0.291, 0.408, 0.646], ["O", 0.956, 0.4106, 0.7302], ["O", 0.6833, 0.4014, 0.1969], ["B", 0.2014, 0.7974, 0.3284], ["B", 0.1411, 0.2762, 0.5802], ["O", 0.8972, 0.7259, 0.3709], ["P", 0.1624, 0.4477, 0.3471], ["O", 0.0806, 0.3484, 0.557], ["P", 0.9577, 0.6276, 0.377], ["O", 0.8335, 0.762, 0.5647], ["O", 0.9086, 0.2467, 0.4305], ["O", 0.6765, 0.2039, 0.7888], ["O", 0.379, 0.3917, 0.4389], ["O", 0.7452, 0.9307, 0.2643], ["O", 0.2162, 0.5646, 0.3138], ["B", 0.2167, 0.9375, 0.8106], ["P", 0.7103, 0.9822, 0.8349], ["O", 0.9564, 0.4779, 0.5566], ["P", 0.9598, 0.8653, 0.4036], ["O", 0.4455, 0.3944, 0.8284], ["O", 0.7211, 0.6391, 0.2247], ["B", 0.8345, 0.9681, 0.749], ["B", 0.879, 0.8922, 0.8555], ["B", 0.0334, 0.6252, 0.5582], ["O", 0.981, 0.1469, 0.7094], ["O", 0.1065, 0.7098, 0.3633], ["O", 0.0801, 0.4512, 0.3915], ["O", 0.7343, 0.0895, 0.8698], ["O", 0.1173, 0.3891, 0.2354], ["B", 0.1256, 0.0452, 0.8688], ["B", 0.2624, 0.3751, 0.4177], ["P", 0.9534, 0.7891, 0.6029], ["O", 0.0663, 0.3102, 0.3192], ["P", 0.7833, 0.0896, 0.2613], ["O", 0.7495, 0.8765, 0.8573], ["O", 0.464, 0.5364, 0.9057], ["O", 0.8817, 0.5571, 0.882], ["P", 0.7907, 0.2383, 0.4617], ["O", 0.4964, 0.0729, 0.7271], ["P", 0.745, 0.8344, 0.5573], ["B", 0.6441, 0.8129, 0.6901], ["O", 0.1454, 0.3207, 0.4421], ["O", 0.6059, 0.7447, 0.5837], ["O", 0.4958, 0.4633, 0.7439], ["B", 0.4464, 0.4893, 0.7897], ["P", 0.5303, 0.5239, 0.8611], ["O", 0.0702, 0.9809, 0.3798], ["O", 0.5973, 0.7152, 0.4202], ["P", 0.2363, 0.9493, 0.5612], ["B", 0.3229, 0.0131, 0.4678], ["O", 0.988, 0.0025, 0.8752], ["O", 0.8139, 0.9784, 0.5664], ["O", 0.9273, 0.9252, 0.7583], ["B", 0.702, 0.8123, 0.3935], ["O", 0.3172, 0.1098, 0.5651], ["O", 0.851, 0.253, 0.5174], ["O", 0.3098, 0.6616, 0.7325], ["O", 0.6738, 0.5476, 0.876], ["O", 0.5568, 0.8981, 0.8164], ["B", 0.3654, 0.9311, 0.3919], ["O", 0.4969, 0.9743, 0.4057], ["B", 0.0404, 0.2982, 0.2696], ["O", 0.7031, 0.1181, 0.2269], ["B", 0.9875, 0.6998, 0.4689], ["P", 0.5463, 0.5331, 0.695], ["O", 0.4282, 0.4971, 0.6596], ["O", 0.6259, 0.6863, 0.7025], ["P", 0.2716, 0.5852, 0.7783], ["O", 0.5473, 0.6161, 0.8156], ["B", 0.4443, 0.424, 0.4818], ["O", 0.802, 0.0304, 0.7879], ["O", 0.8945, 0.7938, 0.8329], ["O", 0.8668, 0.6723, 0.7536], ["P", 0.3989, 0.8359, 0.843], ["O", 0.4018, 0.7543, 0.5928], ["O", 0.2795, 0.9458, 0.4227], ["O", 0.0529, 0.4458, 0.4784], ["O", 0.704, 0.7939, 0.5009], ["O", 0.9863, 0.818, 0.4546], ["P", 0.632, 0.192, 0.7336], ["B", 0.0413, 0.738, 0.2594], ["O", 0.8618, 0.3718, 0.278], ["O", 0.1781, 0.9651, 0.8568], ["B", 0.2893, 0.7635, 0.5861], ["O", 0.7499, 0.0726, 0.3196], ["P", 0.6658, 0.4779, 0.2367], ["O", 0.8144, 0.4234, 0.6681], ["O", 0.1664, 0.8064, 0.2822], ["O", 0.5197, 0.4677, 0.2418], ["O", 0.1884, 0.3651, 0.6793], ["O", 0.1001, 0.8572, 0.779], ["O", 0.3274, 0.8776, 0.3459], ["B", 0.5204, 0.777, 0.6115], ["B", 0.7522, 0.4905, 0.8657], ["B", 0.9874, 0.4295, 0.7768], ["O", 0.5608, 0.8237, 0.6573], ["O", 0.0198, 0.8097, 0.2236], ["O", 0.3155, 0.4774, 0.7847], ["O", 0.6297, 0.3285, 0.7246], ["O", 0.7485, 0.2043, 0.7021], ["O", 0.4652, 0.0775, 0.4767], ["P", 0.9449, 0.8033, 0.7776], ["B", 0.5861, 0.6071, 0.2326], ["O", 0.0897, 0.9114, 0.5747], ["O", 0.8742, 0.4995, 0.3493], ["B", 0.5435, 0.0476, 0.4481], ["O", 0.95, 0.312, 0.6541], ["O", 0.8956, 0.3832, 0.8156], ["O", 0.3367, 0.6819, 0.8262], ["O", 0.5496, 0.5527, 0.4907], ["O", 0.4473, 0.7079, 0.4894], ["P", 0.9905, 0.384, 0.5284], ["O", 0.2509, 0.9123, 0.5094], ["H", 0.178, 0.475, 0.2515], ["H", 0.5988, 0.7812, 0.232], ["H", 0.8081, 0.3348, 0.2487], ["H", 0.9251, 0.7625, 0.2149], ["H", 0.1756, 0.2353, 0.8782], ["H", 0.9295, 0.5138, 0.8688], ["H", 0.3428, 0.1547, 0.8028], ["H", 0.3775, 0.0735, 0.7609]]}, "definitions": "The barrier for holes is the channel's valence edge less the insulator's, and that for electrons is the insulator's conduction edge less the channel's. By our own rule, the glass's valence edge passes over one filled level for every 20 anions, which in oxides usually puts it 0.2 to 0.7 eV under the highest, and with nitrogen can put it further. Its conduction edge passes over up to as many empty levels that are spread over fewer than ten atoms.", "run_times": ["r²SCAN and HSE06 on the channel in our DFT code, 2 runs (3 to 12 atoms): 24 to 45 s each on 16 vCPUs (AMD EPYC, Intel Xeon).", "melt, quench and vibrations of the glass with PET-MAD, 6 runs (116 atoms): 2,556 to 2,947 s each on 4 vCPUs (AMD EPYC).", "r²SCAN relaxation of the glass in our DFT code, 6 runs (116 atoms): 564 to 1,702 s each on 16 vCPUs (AMD EPYC).", "levels of the glass in our DFT code, once with HSE06 and twice with dielectric-dependent PBE0, 6 runs (116 atoms): 204 to 500 s each on 16 vCPUs (AMD EPYC).", "melt and quench of the film with PET-MAD, 16 runs (157 atoms): 1,180 to 2,728 s each on 4 vCPUs (AMD EPYC, Intel Xeon).", "relaxation of the sheet on the film with PET-MAD and D3, 16 runs (193 atoms): 499 to 856 s each on 4 vCPUs (AMD EPYC).", "r²SCAN+rVV10 relaxation of the stack in our DFT code, 16 runs (193 atoms): 77 to 169 s each on 16 vCPUs (AMD EPYC, Intel Xeon)."]}